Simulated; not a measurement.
{"formula": "Ba2Mg2GeSi", "space_group": "P-6m2", "property": "refractive index and optical absorption", "method": {"name": "r²SCAN by independent particles, moved to HSE06's gap, without excitons, local fields, phonons or spin–orbit coupling", "program": "dft", "known_error": "In our tests on 54 crystals with direct gaps over 1.2 eV, it missed the refractive index measured below the gap by 3% on average, while Abbe numbers were about a quarter too high, and absorption near the edge was often only half the measured."}, "caution": "The crystal's structure or ground state is in some doubt; see the notes after the results.", "values": {"refractive_index_at_long_wavelengths": 4.19, "electronic_permittivity": 17.6, "refractive_index_at_589_nm": 3.18, "refractive_index_at_589_nm_by_polarisation": {"across c": 3.3, "along c": 2.99}, "birefringence_at_long_wavelengths": 0.027, "birefringence_at_589_nm": 0.311, "abbe_number": null, "onset_of_direct_absorption_at_1_per_μm_eV": 0.51, "onset_above_band_gap_eV": 0.25, "onset_of_direct_absorption_at_10_per_μm_eV": 0.99, "direct_absorption_at_589_nm_per_μm": 47, "efficiency_of_an_ideal_solar_cell_0.5_μm_thick_by_direct_absorption_percent": 3.4}, "structure": {"cell": {"a": 4.712, "c": 9.593}, "sites": [["Ba", "2g", 0, 0, 0.2493], ["Mg", "1c", "1/3", "2/3", 0], ["Mg", "1f", "2/3", "1/3", 0.5], ["Ge", "1d", "1/3", "2/3", 0.5], ["Si", "1e", "2/3", "1/3", 0]], "relaxed_in": "r²SCAN", "starting_structure": "a calculated one from the Open Quantum Materials Database"}, "ground_state": {"method": "r²SCAN", "program": "dft", "energy_above_hull_meV_per_atom": 91, "magnetic_order": "none"}, "notes_on_the_results": {"notes": ["Every transition is moved up by 0.04 eV, which makes the least direct gap 0.35 eV, as in HSE06. The band gap in HSE06 is 0.27 eV, and without phonons nothing is absorbed between the two.", "The transition across r²SCAN's least direct gap, at Γ, is weak: its Kane energy 2|p|²/m is 0.49 eV, as a mean over polarisations (0.73 across c and 0.00 along c). That is summed over the 2 transitions within about 0.03 eV of the lowest. The first transition at that point whose mean Kane energy is 1 eV or more lies 0.13 eV higher.", "Some polarisation reaches 1 per μm at 0.48 eV, and at 0.81 eV all of them do, a spread of 0.33 eV. By axis, it is first reached at 0.81 eV across c and 0.48 eV along c.", "Up to 7 eV, the mean ε₂, smoothed by 0.1 eV, has peaks of 19 at 1.6 eV and 13 at 3.0 eV.", "Light of 589 nm lies above the direct gap, so the index there is the real part of a complex one, which we haven't tested and which can change fast with the wavelength. The mean index doesn't rise from 656 nm to 486, where it is 3.39 and 2.74, so it has no Abbe number.", "Sunlight (AM1.5G) offers 69.0 mA/cm² above the band gap of 0.27 eV, of which a film 500 nm thick on a mirror, with no reflection at its front, absorbs 65.1 by direct transitions. With only the radiative loss of a perfect absorber with that gap, a film's efficiency would be 3.4%.", "Spin–orbit coupling, which is left out, narrows the band gap by 0.05 eV, but hardly changes the least direct one.", "The onsets share the error of HSE06's gap. In our tests on 27 semiconductors to which it gave under 1 eV, HSE06 missed the measured gap by 0.2 eV on average.", "The remaining notes are on the crystal's structure and ground state.", "Another structure of this formula, one from OQMD in space group P4mm, lies 91 meV per atom below the crystal.", "In r²SCAN, a gap as narrow as this crystal's is often half the real one, or less."]}, "run_times": {"this_property": ["HSE06 single point with band energies, 2 runs (6 atoms, 108 k-points): 20 s (bands at 2 k-points) and 24 s (bands at 3 k-points) on 16 vCPUs (AMD EPYC).", "r²SCAN single point with independent-particle optics (6 atoms, 256 k-points, 72 bands, k·p interpolation between the k-points): 25 s on 4 vCPUs (AMD EPYC).", "r²SCAN single point with independent-particle optics (6 atoms, 256 k-points, 1 k-point for the optics, 19 empty bands): 10 s on 4 vCPUs (AMD EPYC).", "Together these used 14 vCPU-minutes."]}}